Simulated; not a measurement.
{"formula": "YAu2Sn", "space_group": "P6_3/mmc", "property": "plasma frequency and Fermi velocity", "method": {"name": "r²SCAN", "program": "The DFT code and BoltzTraP2 26.3.1", "known_error": "In our tests on 28 metals, its plasma frequencies missed the measured ones by 13% in the median and were mostly too high, most of all in the magnets Fe and FeSn, at 1.7 and 2.6 times the measured."}, "notes": ["BoltzTraP2 interpolated the bands from 640 irreducible k-points. The sums over the Fermi surface are at 300 K, without spin–orbit coupling. The plasma frequency is Drude's, unscreened. All electrons are taken to have one mean free path λ, which isn't calculated. Correlations that make electrons heavier are left out."], "structure": {"cell": {"a": 4.642, "c": 9.486}, "sites": [["Y", "2c", "1/3", "2/3", 0.25], ["Au", "4f", "1/3", "2/3", 0.6008], ["Sn", "2a", 0, 0, 0]], "relaxed_in": "r²SCAN", "starting_structure": "a calculated one from the Open Quantum Materials Database"}, "values": {"plasma_frequency_eV": 4.63, "rms_fermi_velocity_1e5_m_per_s": 6.85, "resistivity_times_mean_free_path_1e-16_ohm_m2": 16.6, "lowest_plasma_frequency_eV": 3.56, "highest_plasma_frequency_eV": 5.08, "resistivity_times_mean_free_path_along_best_axis_1e-16_ohm_m2": 13.8, "resistivity_times_mean_free_path_along_worst_axis_1e-16_ohm_m2": 28.0}, "ground_state": {"method": "r²SCAN", "program": "dft", "energy_above_hull_meV_per_atom": 19, "magnetic_order": "none"}, "notes_on_the_results": {"notes": ["The plasma frequency is 5.08 eV in the ab plane and 3.56 along c, with a root mean square of 4.63. On their own k-mesh, these sums have 0.39 states per eV and atom at the Fermi level.", "The resistivity times λ is 13.8 × 10⁻¹⁶ Ω m² in the ab plane and 28.0 along c, with a harmonic mean of 16.6."]}, "run_times": {"this_property": ["r²SCAN single point with band energies, 2 runs (8 atoms, 405 k-points): 15 s (bands at 42 k-points) and 19 s (bands at 96 k-points) on 4 vCPUs (AMD EPYC).", "r²SCAN single point with band energies, 5 runs (8 atoms, 405 k-points): from 9 s (bands at 264 k-points) to 17 s (bands at 320 k-points) on 16 vCPUs (AMD EPYC), summing to 68 s.", "BoltzTraP2, band interpolation and Boltzmann transport, 4 runs (8 atoms, 7 bands): from 9 s (42 irreducible k-points) to 12 s (640 irreducible k-points) on 4 vCPUs (AMD EPYC), summing to 41 s.", "Together these used 23 vCPU-minutes."]}}